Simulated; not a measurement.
{"formula": "Ba2NiRuO6", "space_group": "R-3m", "property": "Mössbauer parameters", "of": {"nucleus": "99Ru"}, "method": {"name": "r²SCAN", "program": "dft", "known_error": "In our tests its isomer shifts missed 11 measured ones by 0.06 mm/s on average, of a range of 1.9."}, "notes": ["The hyperfine field rests on the calculated magnetic order, leaves out its orbital and dipolar parts, which can be as large, and isn't given as a value. In our tests on two oxides, with parallel spins, it was 0.9 and 2.9 times the measured one.", "The isomer shift is against Ru metal, from the density at the nucleus by a straight line that is fitted to the measured shifts of 11 sites. Four of those are complex ions, which we calculated in salts of our own choice. We haven't compared this nucleus's calculated couplings with measured ones.", "The gradients are those of the magnetic state, whose order, uneven filling of the orbitals or slight distortion can give a site a gradient or an asymmetry that the structure's symmetry forbids.", "The gradient at Ru depends on how its open d shell is filled, which spin–orbit coupling, left out here, can change. In our tests on four salts of Fe with nearly degenerate d orbitals, the splittings were mostly 1.6 to 3 times too large.", "The remaining notes are on the crystal's structure and ground state.", "r²SCAN+U can choose the wrong magnetic order, or give one to a crystal that really has none."], "caution": "The crystal's structure or ground state is in some doubt; see the notes after the results.", "values": {"sites": {"Ru1": {"isomer_shift_mm_per_s": 0.18, "quadrupole_coupling_mm_per_s": -0.18, "Vzz_1e21_V_per_m2": -2.38, "asymmetry": 0, "Vzz_axis": "along c", "contact_hyperfine_field_T": null}, "Ru2": {"isomer_shift_mm_per_s": 0.26, "quadrupole_coupling_mm_per_s": -0.56, "Vzz_1e21_V_per_m2": -7.21, "asymmetry": 0, "Vzz_axis": "along c", "contact_hyperfine_field_T": null}}, "mean_isomer_shift_mm_per_s": 0.22}, "structure": {"cell": {"a": 5.735, "c": 28.278}, "sites": [["Ba", "6c", 0, 0, 0.1266], ["Ba", "6c", 0, 0, 0.2871], ["Ni", "6c", 0, 0, 0.4083], ["Ru", "3a", 0, 0, 0], ["Ru", "3b", 0, 0, 0.5], ["O", "18h", 0.1542, 0.8458, 0.4588], ["O", "18h", 0.1589, 0.8411, 0.0389]], "relaxed_in": "r²SCAN+U (U = 2.4 eV on Ni)", "starting_structure": "a calculated one from the Alexandria database"}, "ground_state": {"method": "r²SCAN+U", "program": "dft", "energy_above_hull_meV_per_atom": 31, "magnetic_order": "ferromagnetic"}, "notes_on_the_results": {"notes": ["The parameters are for atoms at rest. Velocities are for the γ ray of 89.4 keV. They are calculated without the U, on the structure and in the magnetic order that r²SCAN+U gave. The coupling is eQVzz, for the excited level's tabulated quadrupole moment Q of +231 mb (Stone, IAEA, INDC(NDS)-0833, 2021). A site's number counts its element's sites in the structure's order.", "At Ru1 the calculation gives a contact hyperfine field of −21.2 T, counted as positive along the crystal's net spin moment.", "At Ru2 the calculation gives a contact hyperfine field of −39.1 T, counted as positive along the crystal's net spin moment.", "By Löwdin's projections, Ru1's d orbitals hold 5.96 electrons, and dxy + dx²−y² − (dxz + dyz)/2 − dz² is −0.07, with z along the axis of Vzz; Ru2's d orbitals hold 6.00 electrons, and dxy + dx²−y² − (dxz + dyz)/2 − dz² is −0.07, with z along the axis of Vzz. These counts move charge from anions to cations, so they compare only between sites with like neighbours, and to about 0.03 electron. A positive imbalance makes Vzz more positive, but uneven p orbitals, which aren't counted, often outweigh it.", "The remaining notes are on the crystal's structure and ground state.", "Another structure of this formula, one from Alexandria in space group Fm-3m, lies 9 meV per atom below the crystal.", "The Ru ions lie on a symmetry axis and, by a rough count from the net moment, may have their d level partly filled. Uniform strains that split it led to no clearly lower state, but no run started from a Jahn–Teller distortion that alternates from ion to ion. So r²SCAN+U could have missed a gap that needs such a distortion, or an order of the orbitals or charges.", "The electrons with a U may settle in several states, and this is the lowest that a search found in this cell.", "The crystal comes out as a metal with its U, which suits insulators: a U favours moments, and an order of charges or orbitals that would open a gap can be missed.", "The ground state leaves out spin–orbit coupling, which is strong on Ru, and can change or remove the moments, and with them the order and any gap."]}, "run_times": {"this_property": ["r²SCAN single point (20 atoms, 32 k-points, spin-polarised): 27 s on 4 vCPUs (AMD EPYC).", "r²SCAN single point, 2 runs (20 atoms, 392 k-points, spin-polarised): 43 to 44 s each on 16 vCPUs (AMD EPYC).", "r²SCAN single point with electric field gradients, 2 runs (20 atoms, spin-polarised): 47 s (392 k-points) and 76 s (864 k-points) on 16 vCPUs (AMD EPYC).", "Together these used 58 vCPU-minutes."]}}